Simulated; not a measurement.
{"title": "The residual resistivity of TiSi2 (C54) with vacancies on sites of Ti, 11.9 for each 100 of all its sites, which is 36% of its Ti sites", "composition, at.%": {"Ti": 24.3, "Si": 75.7}, "the perfect crystal": "TiSi2 (C54), Fddd (70)", "series": ["The residual resistivity of TiSi2 (C54) with vacancies on sites of Ti", "The residual resistivity of TiSi2 (C54) with defects, about 12 for each 100 of all the crystal's sites", "The residual resistivity of silicides with vacancies on sites of the other element, about 12 for each 100 of all the crystal's sites"], "method": "The Kubo–Greenwood formula, summed by our own script on the levels and velocities of plane-wave PAW DFT in VASP 6.6.1, in r²SCAN, PBEsol and LDA, all on structures that PBEsol relaxed at 400 eV on 2×2×2 k-points. Each method has one self-consistent run on each cell, on 8 other inequivalent k-points, at 400 eV, with a Gaussian smearing of 0.1 eV and the PBE PAW datasets Si and Ti_pv. The runs have no spin, and no moments were tried. A periodic cell conducts perfectly by itself, so each one's conductivity, as a mean over directions, was summed with an added scattering rate η of 0.1 to 0.5 eV (a Lorentzian's half width), and fitted to 1/(ρ + aη) + cη. The result is the cells' mean ρ, and the extrapolation is our own. The atoms are at rest, so it leaves out phonons, as well as grain boundaries, surfaces, spin–orbit coupling and localisation beyond the cell.", "structures found by": "Three supercells of different shapes each had 70 Ti and 140 Si sites. In each, 25 random Ti atoms were taken out. Each cell was shaken and relaxed on the learned potential PET-MAD, and PBEsol then relaxed its atoms and its cell. The disorder is frozen in, and wasn't annealed. We didn't calculate whether the crystal would hold so much, or would hold it in this form, so a real film may instead have other defects, clusters or a second phase.", "our tests": "We compared about 680 of our results with about 3 defects for each 100 sites, in PBEsol, with the dilute limit by another method and program, which they needn't match exactly. In hosts with ample carriers, about 530 defects with no spin gave a median of 0.99 times that limit, with four fifths between 0.78 and 1.22 times, and all between 0.3 and 2.5. Another 70 weak scatterers, whose limit is under 5 µΩ·cm, gave 0.8 to 2.3 times, and 34 that were run with spin 0.2 to 1.9. In semimetals and other hosts with few carriers, 46 gave 0.1 to 3.3 times. That leaves out the cases that we call unresolved and ten whose guests lay in another place, and no larger amount was compared. The functionals share these errors, so their spread is no bound on them.", "lab check": "This method narrowly passed its lab check on crystals. r²SCAN (or PBEsol, for three with moments) was off by a factor of 1.32 on average, where our limit for passing is 1.35, against the measured residual resistivities of 21 crystals with 2 to 26% of vacancies or solutes. It gave 0.6 to 1.3 times the measured value, but 3.5 times for one nitride whose perfect crystal is unstable. It put in the right order all ten pairs that differ only in amount, and whose measured values differ by over 20%. None had interstitials or exchanged atoms, and none was of NiAl, TiN, Ru, Mo, Rh or Ir.", "results": {"r²SCAN": {"the residual resistivity, in µΩ·cm": 130, "the same from each cell alone, µΩ·cm": [122, 126, 143], "the same from η of 0.2 to 0.6 eV, µΩ·cm": 131, "the same for the perfect crystal, which should give zero, µΩ·cm": 1.1, "states at the Fermi level, per eV and atom": 0.41, "the perfect crystal's states there": 0.36}, "PBEsol": {"the residual resistivity, in µΩ·cm": 129, "the same from each cell alone, µΩ·cm": [121, 125, 140], "the same from η of 0.2 to 0.6 eV, µΩ·cm": 129, "the same for the perfect crystal, which should give zero, µΩ·cm": 1.4, "states at the Fermi level, per eV and atom": 0.45, "the perfect crystal's states there": 0.39}, "LDA": {"the residual resistivity, in µΩ·cm": 130, "the same from each cell alone, µΩ·cm": [122, 127, 141], "the same from η of 0.2 to 0.6 eV, µΩ·cm": 130, "the same for the perfect crystal, which should give zero, µΩ·cm": 1.4, "states at the Fermi level, per eV and atom": 0.45, "the perfect crystal's states there": 0.4}}, "the methods' range, as % of their mean": 1, "the resistivity over the number of defects for each 100 of all the sites, µΩ·cm": {"r²SCAN": 11, "PBEsol": 11, "LDA": 11}, "each element's rough share of the states at the Fermi level within the atoms' spheres, in r²SCAN, %": {"Ti": 69, "Si": 31}, "the relaxed cells, in PBEsol": {"density, g/cm³": 3.63, "the perfect crystal's density, g/cm³": 4.18, "swelling over the perfect crystal with as many sites, % by volume (unsure by 0.5 points or more)": -3.7, "the largest principal strain of any cell against the perfect crystal, at equal volumes, % (unsure by up to 2 points)": 2.1, "rms move of the atoms from their sites, Å": 0.25, "shortest and typical distance from an atom of the first element to the nearest of the second, Å": {"Ti–Ti": [2.9, 3.07], "Ti–Si": [2.45, 2.51], "Si–Si": [2.32, 2.47]}}, "the first cell": {"vectors, Å": [[-4.512, -12.072, 4.229], [4.585, 4.009, 12.716], [-11.696, 8.217, 4.261]], "atoms, Å": [["Si", -14.88, -2.84, 10.47], ["Si", -3.55, -8.28, 5.69], ["Si", -12.9, -2.25, 13.1], ["Si", -2.44, -5.48, 8.31], ["Si", -3.39, -3.39, 6.36], ["Si", -3.41, -0.65, 6.38], ["Si", -2.3, -2.68, 8.45], ["Si", -2.21, 2.72, 8.5], ["Si", -0.9, 0.62, 6.35], ["Si", -1.6, 4.11, 6.58], ["Si", 0.1, 1.22, 8.53], ["Si", -4.66, -5.26, 12.72], ["Si", -3.68, -7.45, 10.67], ["Si", -3.51, -4.83, 10.55], ["Si", -2.32, -6.8, 12.72], ["Si", -2.43, -1.33, 12.72], ["Si", -1.15, -3.41, 10.51], ["Si", -1.1, -0.61, 10.75], ["Si", -0.07, -2.31, 12.41], ["Si", -0.02, 2.84, 12.76], ["Si", 1.06, 0.75, 10.78], ["Si", 1.07, 3.38, 10.54], ["Si", 2.34, 1.39, 12.81], ["Si", -2.35, -5.23, 16.99], ["Si", -1.1, -7.37, 14.8], ["Si", -0.99, -4.66, 14.84], ["Si", -4.57, -10.53, 4.17], ["Si", -4.61, -5.16, 4.15], ["Si", 1.19, -3.39, 14.67], ["Si", 1.13, -0.56, 14.58], ["Si", -2.44, -6.57, 4.28], ["Si", -2.22, -1.27, 4.3], ["Si", -12.68, 4.97, 6.32], ["Si", -0.98, -0.41, 2.27], ["Si", -11.62, 5.59, 8.48], ["Si", -0.49, 2.57, 4.95], ["Si", -5.71, 0.76, 6.4], ["Si", -5.87, 3.24, 6.41], ["Si", -4.56, 1.43, 8.48], ["Si", -4.61, 6.21, 8.15], ["Si", -3.94, 4.67, 6.24], ["Si", -8.08, -4.69, 10.46], ["Si", -6.7, -6.57, 12.69], ["Si", -7.07, -1.3, 12.64], ["Si", -5.87, -3.25, 10.58], ["Si", -5.82, -0.69, 10.58], ["Si", -4.67, -2.72, 12.68], ["Si", -4.7, 2.75, 12.7], ["Si", -3.49, 0.7, 10.59], ["Si", -3.59, 3.4, 10.47], ["Si", -2.35, 1.3, 12.73], ["Si", -2.3, 6.67, 12.77], ["Si", -1.13, 4.68, 10.5], ["Si", -5.74, -4.61, 14.93], ["Si", -0.14, 5.43, 12.73], ["Si", -4.7, -1.34, 16.87], ["Si", -3.52, -3.35, 14.85], ["Si", -3.38, -0.6, 14.89], ["Si", -2.31, -2.4, 16.85], ["Si", -6.9, -1.42, 4.34], ["Si", -1.12, 0.67, 14.88], ["Si", -1.23, 3.29, 14.86], ["Si", -4.61, -2.58, 4.33], ["Si", -4.74, 2.71, 4.03], ["Si", -3.55, 0.93, 2.09], ["Si", -7.86, -8.44, 6.48], ["Si", -2.28, 1.22, 4.1], ["Si", -6.85, -5.25, 8.4], ["Si", -5.83, -7.2, 6.53], ["Si", -5.78, -4.6, 6.2], ["Si", -4.67, -6.51, 8.51], ["Si", -4.7, -1.27, 8.4], ["Si", -7.93, 5.48, 6.35], ["Si", -12.82, -4.03, 11.26], ["Si", -7.01, 5.7, 8.75], ["Si", -10.9, -0.99, 12.66], ["Si", -10.57, -3.57, 10.54], ["Si", -10.43, -0.52, 10.44], ["Si", -9.45, -3.07, 12.75], ["Si", -9.37, 2.76, 12.67], ["Si", -8.29, 0.73, 10.69], ["Si", -8.19, 3.42, 10.61], ["Si", -7.01, 1.37, 12.74], ["Si", -7.08, 6.71, 12.9], ["Si", -5.75, 4.61, 10.54], ["Si", -5.94, 7.33, 10.49], ["Si", -4.83, 5.43, 12.79], ["Si", -9.36, -1.28, 16.96], ["Si", -8.15, -3.29, 14.85], ["Si", -8.15, -0.56, 14.91], ["Si", -7.01, -2.5, 16.9], ["Si", -7.11, 2.98, 16.91], ["Si", -5.91, 0.7, 14.88], ["Si", -5.82, 3.34, 14.82], ["Si", -4.75, 1.46, 16.95], ["Si", -9.11, 2.73, 4.6], ["Si", -3.43, 4.76, 14.81], ["Si", -3.42, 7.36, 14.84], ["Si", -6.92, 1.51, 4.25], ["Si", -11.36, -5.31, 8.51], ["Si", -10.3, -7.27, 6.26], ["Si", -10.53, -4.49, 6.22], ["Si", -9.23, -6.5, 8.41], ["Si", -9.24, -1.1, 8.38], ["Si", -7.98, -3.21, 6.19], ["Si", -8.05, -0.5, 6.33], ["Si", -6.89, -2.54, 8.37], ["Si", -6.99, 2.93, 8.5], ["Si", -12.92, 0.69, 10.56], ["Si", -1.19, -4.8, 6.23], ["Si", -11.83, 1.35, 12.65], ["Si", 0.1, -1.48, 8.73], ["Si", -10.49, 4.86, 10.58], ["Si", -10.51, 7.52, 10.82], ["Si", -9.34, 5.43, 12.77], ["Si", 2.19, 2.48, 8.47], ["Si", -8.15, 8.38, 10.85], ["Si", -13.08, -0.56, 14.86], ["Si", -7.13, 9.41, 12.83], ["Si", 0.03, -5.46, 12.66], ["Si", -10.47, 0.64, 14.71], ["Si", -10.47, 3.35, 14.82], ["Si", -9.34, 1.31, 16.93], ["Si", -9.39, 6.27, 16.77], ["Si", -8.35, 4.61, 15.05], ["Si", -8.0, 7.57, 15.22], ["Si", -6.92, 5.72, 16.82], ["Si", -7.08, 11.04, 17.09], ["Si", -5.94, 8.86, 14.93], ["Si", -10.4, -0.58, 19.13], ["Si", -9.4, 5.34, 4.38], ["Si", -13.79, -1.6, 8.55], ["Si", -8.23, 0.72, 19.36], ["Si", -12.87, -0.55, 6.34], ["Si", -11.52, -2.36, 8.61], ["Si", -11.59, 2.97, 8.41], ["Si", -10.47, 0.91, 6.3], ["Si", -10.57, 3.75, 6.24], ["Si", -9.17, 1.58, 8.36], ["Si", -9.25, 6.76, 8.9], ["Ti", -1.18, -6.13, 10.54], ["Ti", -2.69, -8.3, 8.37], ["Ti", -1.2, 2.03, 10.64], ["Ti", -2.23, 0.02, 8.49], ["Ti", -3.4, -5.98, 14.84], ["Ti", -1.11, -2.04, 14.71], ["Ti", -2.3, -4.04, 12.68], ["Ti", -3.38, -1.88, 2.18], ["Ti", -5.53, -9.8, 6.41], ["Ti", 2.29, 4.1, 12.77], ["Ti", -1.07, -2.02, 6.42], ["Ti", -2.29, -3.92, 4.14], ["Ti", -3.54, 6.07, 10.6], ["Ti", -5.85, -1.91, 14.74], ["Ti", -7.04, -4.0, 12.72], ["Ti", -3.51, 2.02, 14.84], ["Ti", -4.7, 0.02, 12.73], ["Ti", -2.39, 4.02, 12.67], ["Ti", -8.09, -5.86, 6.26], ["Ti", -3.34, 2.1, 6.29], ["Ti", -4.59, 0.08, 4.26], ["Ti", -3.49, -2.03, 10.55], ["Ti", -4.64, -3.93, 8.45], ["Ti", -10.59, -2.07, 14.84], ["Ti", -8.18, 2.04, 14.83], ["Ti", -7.08, 4.07, 12.79], ["Ti", -8.13, -2.0, 19.1], ["Ti", -4.77, 8.06, 12.75], ["Ti", -10.46, -1.85, 6.34], ["Ti", -4.68, 4.18, 16.92], ["Ti", -6.97, 4.21, 4.29], ["Ti", -8.25, -2.0, 10.53], ["Ti", -9.25, -3.81, 8.36], ["Ti", -5.9, 1.98, 10.61], ["Ti", -6.94, 0.16, 8.52], ["Ti", -11.71, 4.04, 12.64], ["Ti", -8.27, 10.23, 14.93], ["Ti", -9.35, 8.04, 13.05], ["Ti", -10.46, 2.1, 19.01], ["Ti", -11.69, 0.04, 16.91], ["Ti", -12.84, 2.2, 6.37], ["Ti", -10.33, 6.46, 6.48], ["Ti", -10.55, 2.12, 10.53], ["Ti", -11.65, 0.29, 8.4], ["Ti", -9.25, 4.25, 8.45]]}, "run_times": ["relaxations with the learned potential PET-MAD, and not DFT, 4 runs (185 to 210 atoms): 32 to 125 s each on 4 vCPUs (AMD EPYC, Intel Xeon).", "PBEsol relaxation, in VASP, 8 runs (185 to 210 atoms): 601 to 5,246 s each on 32 vCPUs (AMD EPYC, Intel Xeon).", "r²SCAN single point with optical matrix elements, in VASP, 6 runs (185 to 210 atoms): 1,542 to 2,865 s each on 32 vCPUs (AMD EPYC, Intel Xeon).", "PBEsol single point with optical matrix elements, in VASP, 6 runs (185 to 210 atoms): 1,251 to 2,320 s each on 32 vCPUs (AMD EPYC).", "LDA single point with optical matrix elements, in VASP, 6 runs (185 to 210 atoms): 875 to 1,937 s each on 32 vCPUs (AMD EPYC, Intel Xeon)."]}